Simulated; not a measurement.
{"subject": "a clean grain boundary", "material": "Al (fcc)", "boundary": "Σ25 (430)[001] symmetric tilt boundary", "method": "Plane-wave PAW DFT in our DFT code, at 0 K, without vibrations or spin–orbit coupling. The cell is a periodic bicrystal of 70 atoms, with two equivalent boundaries about 14 Å apart. r²SCAN relaxed its atoms (to 0.01 eV/Å, from a shaken start in place of the program's test for saddles) and its third vector, with the other two held at r²SCAN's bulk lattice. The boundary's energy is the bicrystal's excess over the perfect crystal, on the same k-points in the plane. The work of separation is the energy to part one boundary into two faces in the same repeat, so it has no plastic work and no larger reconstruction. The faces are as the cut leaves them, and may keep part of the boundary. r²SCAN relaxed the faces on a coarser mesh, and their energy is on the bicrystal's. The values in PBEsol and RPBE are single points on r²SCAN's structures, scaled evenly to each method's own bulk volume. The bicrystal's mesh has 112 k-points, a Gaussian smearing of 0.15 eV is extrapolated to none, and the smooth cutoff's middle is 450 eV in r²SCAN, 450 eV in PBEsol and 450 eV in RPBE. The search for lower electronic states was on for these energies.", "search": "Potentials only proposed the structures. 1,182 trials, many with annealing, varied the grains' slide and the boundary's number of atoms, in repeats of up to 2 coincidence cells. Most ran on the learned potential NEP89, and the learned potential PET-MAD ranked the best. The first two searches, which were independent, ended on the same energy. r²SCAN relaxed 3 candidates, and this is the lowest that ended soundly, or the simplest within 0.003 J/m² plus 0.7% of it. The cut is the weakest that the potential found among 43 flat and wavy ones, with the two weakest compared in r²SCAN.", "lab_check": "This sort missed its lab check, of clean boundaries in metals. The median of three of our higher-energy boundaries stood for a polycrystal. The energies were measured hot, and ours are at 0 K. Works of separation are unchecked.", "our_tests": "These are of samples from all our crystals. Of 62 boundaries searched again, about three times as long and from other seeds, 4 fell by 3 to 5% in energy and no other by over 1%. In 30, grains 1.7 times as thick changed the energy by 1.3% on average (at most 6.5%), and the excess volume by 0.03 Å (10% of its mean). Relaxing 13 again, with no symmetry and the program's own tolerances and test for saddles, left 12 within 0.5%, while one grain of the other transformed. On six, VASP's r²SCAN was within 3% of our DFT code's in the work of separation, and in the energy within 4%, or 0.003 J/m² for a twin of 0.02.", "geometry": {"relation": "The upper grain is the lower one turned by 180° about the boundary's normal.", "disorientation_deg": 16.3, "lower_grain's_directions": {"x": "[001]", "y": "[3-40]"}, "r²SCAN_lattice_constants_A": [3.995, 3.995, 3.995], "in_series": ["symmetric tilt about [001], at 73.7° (the tilt angle, which is 0° on (100))"]}, "boundary_energy_J_m2": {"r²SCAN": 0.522, "PBEsol": 0.447, "RPBE": 0.399}, "work_of_separation_J_m2": {"r²SCAN": 1.82, "PBEsol": 1.97, "RPBE": 1.51}, "agreement": "The methods agree on the sign of the boundary's energy, and span 24% of r²SCAN's value. The methods agree on the sign of the work of separation, and span 25% of r²SCAN's value.", "r²SCAN_form": {"about": "A bond joins atoms within 3.41 Å. An atom is disturbed if its nearest shells, of twelve or more atoms, lie, as a root mean square, over a tenth of the shortest bond from their places in either grain. A hole's radius is the distance from its middle to the nearest nucleus. Counts are for one boundary.", "excess_volume_A3_per_A2": 0.31, "repeat_in_coincidence_cells": 1, "repeat's_area_A2": 39.9, "the_boundary's_plane_is": "a mirror", "disturbed_atoms_per_nm2": 17.5, "net_bonds_missing_per_nm2": 7.5, "bonds_cut_in_separation_per_nm2": 47.6, "shortest_distances_A": {"bicrystal": {"Al–Al": 2.53}, "bulk": {"Al–Al": 2.82}}, "roomiest_hole's_radius_A": {"bicrystal": 2.27, "bulk": 2.0}}, "r²SCAN_sites": {"about": "The 11 most disturbed of the boundary's unlike sites, and then the bulk's.", "columns": ["element", "height_over_the_boundary_A", "in_each_repeat", "bonds", "shortest_bond_A", "mean_bond_A", "voronoi_volume_A3"], "rows": [["Al", 1.27, 2, 10, 2.53, 2.74, 15.9], ["Al", 0.0, 1, 13, 2.91, 3.04, 19.7], ["Al", 0.0, 1, 11, 2.7, 2.79, 16.2], ["Al", 2.08, 2, 11, 2.71, 2.86, 17.5], ["Al", 0.0, 1, 12, 2.82, 2.86, 16.6], ["Al", 1.47, 2, 12, 2.73, 2.9, 17.2], ["Al", 1.4, 2, 12, 2.77, 2.83, 15.9], ["Al", 3.22, 2, 12, 2.75, 2.87, 16.6], ["Al", 2.69, 2, 12, 2.7, 2.81, 15.6], ["Al", 3.87, 2, 12, 2.63, 2.82, 15.8], ["Al", 2.87, 2, 12, 2.75, 2.85, 16.2], ["Al", "bulk", null, 12, 2.82, 2.82, 15.9]]}, "r²SCAN_other_forms": [{"repeat_in_coincidence_cells": 2, "boundary_energy_J_m2": 0.53, "excess_volume_A3_per_A2": 0.38}, {"repeat_in_coincidence_cells": 2, "boundary_energy_J_m2": 0.597, "excess_volume_A3_per_A2": 0.34}], "r²SCAN_structure": {"about": "The relaxed bicrystal, in Cartesian Å. One boundary lies at z = 14.29, and the other at about 0.", "cell": [[3.995, 0.0, 0.0], [1.997, 9.987, 0.0], [0.0, 0.0, 28.585]], "atoms": ["Al 2.00 3.93 0.00", "Al 2.00 0.93 0.00", "Al 3.99 8.04 0.00", "Al 2.00 6.55 1.27", "Al 2.00 9.40 1.40", "Al 3.99 2.26 1.47", "Al 3.99 4.92 2.08", "Al 3.99 7.79 2.69", "Al 2.00 0.65 2.87", "Al 2.00 3.38 3.22", "Al 2.00 6.16 3.87", "Al 2.00 9.02 4.18", "Al 3.99 1.80 4.47", "Al 3.99 4.56 4.91", "Al 3.99 7.39 5.41", "Al 2.00 0.21 5.73", "Al 2.00 2.99 6.09", "Al 2.00 5.79 6.58", "Al 2.00 8.59 6.98", "Al 3.99 1.40 7.31", "Al 3.99 4.20 7.71", "Al 3.99 6.99 8.21", "Al 3.99 9.78 8.56", "Al 2.00 2.60 8.88", "Al 2.00 5.42 9.38", "Al 2.00 8.18 9.82", "Al 3.99 0.97 10.11", "Al 3.99 3.83 10.43", "Al 3.99 6.61 11.07", "Al 3.99 9.34 11.42", "Al 2.00 2.19 11.60", "Al 2.00 5.07 12.21", "Al 2.00 7.73 12.82", "Al 3.99 0.58 12.89", "Al 3.99 3.44 13.03", "Al 3.99 6.06 14.29", "Al 3.99 9.06 14.29", "Al 2.00 1.95 14.29", "Al 3.99 3.44 15.56", "Al 3.99 0.58 15.69", "Al 2.00 7.73 15.76", "Al 2.00 5.07 16.37", "Al 2.00 2.19 16.98", "Al 3.99 9.34 17.17", "Al 3.99 6.61 17.51", "Al 3.99 3.83 18.16", "Al 3.99 0.97 18.47", "Al 2.00 8.18 18.76", "Al 2.00 5.42 19.21", "Al 2.00 2.60 19.70", "Al 3.99 9.78 20.02", "Al 3.99 6.99 20.38", "Al 3.99 4.20 20.88", "Al 3.99 1.40 21.28", "Al 2.00 8.59 21.60", "Al 2.00 5.79 22.00", "Al 2.00 2.99 22.50", "Al 2.00 0.21 22.85", "Al 3.99 7.39 23.17", "Al 3.99 4.56 23.67", "Al 3.99 1.80 24.12", "Al 2.00 9.02 24.40", "Al 2.00 6.16 24.72", "Al 2.00 3.38 25.36", "Al 2.00 0.65 25.71", "Al 3.99 7.79 25.89", "Al 3.99 4.92 26.51", "Al 3.99 2.26 27.11", "Al 2.00 9.40 27.19", "Al 2.00 6.55 27.32"]}, "run_times": ["search for the boundary's low forms, on the learned potential NEP89 (in LAMMPS) and the learned potential PET-MAD, 2 runs: 261 to 310 s each on 16 vCPUs (AMD EPYC).", "r²SCAN relaxation of the bulk, in our DFT code (1 atoms): 8 s on 16 vCPUs (AMD EPYC).", "r²SCAN relaxation of one form of the boundary, with single points of it and of the perfect crystal, in our DFT code (70 atoms): 53 s on 16 vCPUs (AMD EPYC).", "r²SCAN relaxation of one form of the boundary, with single points of it and of the perfect crystal, in our DFT code, 2 runs (136 to 138 atoms): 98 to 106 s each on 32 vCPUs (AMD EPYC).", "r²SCAN single points of the bicrystal and the perfect crystal, in our DFT code (70 atoms): 353 s on 16 vCPUs (Intel Xeon).", "search for the weakest cut, on the learned potential PET-MAD (70 atoms): 56 s on 16 vCPUs (AMD EPYC).", "r²SCAN relaxation and single point of the cleaved cell, in our DFT code, 2 runs (70 atoms): 120 to 123 s each on 16 vCPUs (AMD EPYC).", "PBEsol relaxation of the bulk, in our DFT code (1 atoms): 8 s on 16 vCPUs (AMD EPYC).", "PBEsol single points of the bicrystal and the perfect crystal, in our DFT code (70 atoms): 59 s on 16 vCPUs (AMD EPYC).", "PBEsol single point of the cleaved cell, in our DFT code (70 atoms): 103 s on 16 vCPUs (AMD EPYC).", "RPBE relaxation of the bulk, in our DFT code (1 atoms): 9 s on 16 vCPUs (AMD EPYC).", "RPBE single points of the bicrystal and the perfect crystal, in our DFT code (70 atoms): 62 s on 16 vCPUs (AMD EPYC).", "RPBE single point of the cleaved cell, in our DFT code (70 atoms): 92 s on 16 vCPUs (AMD EPYC).", "r²SCAN single points of the bicrystal and the perfect crystal, in our DFT code, 2 runs (136 to 138 atoms): 95 to 140 s each on 32 vCPUs (AMD EPYC, Intel Xeon)."]}